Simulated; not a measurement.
{"formula": "Sr4Mn3O10", "space_group": "Cmce", "property": "magnetic ground state among collinear orders", "method": {"name": "r²SCAN+U (U = 1.7 eV on Mn)", "program": "dft", "known_error": "On oxides and halides with a U in our tests, it told rightly whether a magnet has a net moment or is an antiferromagnet in 158 of 184, missed measured ordered moments by 0.3 μB on average, and gave an order to 10 of 11 that really have none. Its competing phases and elements may have used any of our builds. Put on one zero, their energies agreed within 0.13 meV per atom in nine of ten, but about one magnetic run in fifty ended in another state."}, "notes": ["The moments are spins alone, and a site's is that within a sphere whose radius is about 0.4 of its atom's shortest bond.", "A label such as Mn1 counts that element's sites, in the structure's order.", "In our tests on oxides, the gap in r²SCAN with a U missed measured ones by 0.5 eV on average, and was about as often too wide as too narrow."], "caution": "Some of these results are doubtful; see the notes after them.", "values": {"magnetic_order": "antiferromagnetic", "kind_of_order_is_decided_in_this_method": true, "net_moment_μB_per_formula_unit": 0.0, "site_moments_μB": {"Mn1": [2.53, -2.53], "Mn2": [2.41, -2.41], "O3": [0.05, -0.05], "O2": [0.03, -0.03]}, "list_of_orders": [{"order": "spins opposed in all of the Mn1–Mn2 pairs at 2.53 Å, half of the Mn2–Mn2 pairs at 3.68 Å, half at 5.56 Å and none of the Mn1–Mn2 pairs at 6.34 Å", "energy_meV_per_magnetic_atom": -17.7}, {"order": "spins opposed in all of the Mn1–Mn2 pairs at 2.53 Å, half of the Mn2–Mn2 pairs at 3.68 Å, half at 5.56 Å and all of the Mn1–Mn2 pairs at 6.34 Å", "energy_meV_per_magnetic_atom": -17.7}, {"order": "spins opposed in all of the Mn1–Mn2 pairs at 2.53 Å, all of the Mn2–Mn2 pairs at 3.68 Å, all at 5.56 Å and all of the Mn1–Mn2 pairs at 6.34 Å", "energy_meV_per_magnetic_atom": -17.6}, {"order": "the ground state's order (spins opposed in all of the Mn1–Mn2 pairs at 2.53 Å, all of the Mn2–Mn2 pairs at 3.68 Å, none at 5.56 Å and none of the Mn1–Mn2 pairs at 6.34 Å)", "energy_meV_per_magnetic_atom": -17.5}, {"order": "parallel spins", "energy_meV_per_magnetic_atom": 0}]}, "structure": {"cell": {"a": 5.477, "b": 12.416, "c": 12.589}, "sites": [["Sr", "8f", 0, 0.0319, 0.3581], ["Sr", "8f", 0, 0.239, 0.1146], ["Mn", "4a", 0, 0, 0], ["Mn", "8f", 0, 0.1297, 0.8477], ["O", "8e", 0.25, 0.3828, 0.25], ["O", "8f", 0, 0.0363, 0.1461], ["O", "8f", 0, 0.2259, 0.3454], ["O", "16g", 0.2285, 0.1088, 0.9634]], "relaxed_in": "r²SCAN+U (U = 1.7 eV on Mn)", "starting_structure": "a calculated one from the Materials Project"}, "ground_state": {"method": "r²SCAN+U", "program": "dft", "energy_above_hull_meV_per_atom": 4}, "notes_on_the_results": {"notes": ["By their coarse meshes of k-points, the list's energies can be several meV off.", "The crystal's relaxation began in space group P222_1 with 68 atoms in the primitive cell, and ended within 0.03 Å of the higher symmetry of space group Cmce.", "Spins are opposed in all of the Mn1–Mn2 pairs at 2.50 Å. The spins form alternating (001) layers, 1.9 to 2.5 Å apart. The pairs that O bridges at over 140° are Mn–O–Mn at 3.68 Å (170°), all opposed.", "This is the lowest state found from 57 collinear starts. The list's distances and energies, per Mn, are from rougher runs with fewer k-points, on the structure relaxed from parallel spins. With the two compared states relaxed and with the full k-points, this state lies 23 meV per Mn below parallel spins. The order that is lowest in the list has no final run to set against this one, so the pattern of the opposed spins is in doubt. In rougher runs, whose k-points may differ, another magnetic order lies only 1.1 meV per Mn above the one that is given, and has a gap in r²SCAN+U that is about 0.5 eV narrower. The list leaves out further states, from −16.4 up."]}}